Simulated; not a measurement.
{"formula": "MoN2", "space_group": "P-6m2", "property": "elastic stiffness", "method": {"name": "r²SCAN, from the stresses under strains of about 1% with the atoms relaxed, at 0 K", "program": "dft", "known_error": "In our tests of r²SCAN on semiconductors and insulators without moments, the bulk modulus was typically 6% from the measured one (167 crystals), and the shear modulus 4%, mostly too high (57)."}, "notes": ["The constants are the independent ones, in Voigt's notation, with x along a and y in the plane of a and b.", "The first three moduli are a polycrystal's, as Hill's means of Reuss's and Voigt's bounds, and they give the sound speeds and the Debye temperature. The hydrostatic bulk modulus is a single crystal's, in the limit of zero pressure. The minimum conductivity is Cahill's estimate of what vibrations alone would carry in the same solid fully disordered, at high temperature, and isn't the crystal's.", "An elastically stable crystal can still have unstable vibrations."], "caution": "The crystal's structure or ground state is in some doubt; see the notes after the results.", "values": {"bulk_modulus_GPa": 349, "shear_modulus_GPa": 218, "young_modulus_GPa": 541, "poisson_ratio": 0.24, "elastically_stable": true, "elastic_constants_GPa": {"C11": 551, "C12": 188, "C13": 190, "C33": 1008, "C44": 213}, "density_g_per_cm3": 7.26, "hydrostatic_bulk_modulus_GPa": 337, "bulk_modulus_bounds_GPa": [337, 361], "shear_modulus_bounds_GPa": [212, 224], "universal_anisotropy_index": 0.37, "bulk_over_shear_modulus": 1.6, "young_moduli_along_x_y_z_GPa": [470, 470, 910], "linear_compressibilities_along_x_y_z_per_TPa": [1.22, 1.22, 0.53], "longitudinal_sound_speed_km_per_s": 9.39, "transverse_sound_speed_km_per_s": 5.48, "mean_sound_speed_km_per_s": 6.08, "debye_temperature_K": 856, "minimum_lattice_thermal_conductivity_W_per_m_K": 2.5}, "measured": ["Measured on MoN2 (3-layer polytype, R3m): bulk modulus 77 GPa (powder, 300 K, synchrotron XRD in diamond-anvil cell)."], "structure": {"cell": {"a": 2.906, "c": 3.876}, "sites": [["Mo", "1a", 0, 0, 0], ["N", "2h", "1/3", "2/3", 0.3205]], "relaxed_in": "r²SCAN", "starting_structure": "a calculated one from the Open Quantum Materials Database"}, "ground_state": {"method": "r²SCAN", "program": "dft", "energy_above_hull_meV_per_atom": 41, "magnetic_order": "none"}, "notes_on_the_results": {"notes": ["The remaining notes are on the crystal's structure and ground state.", "Another structure of this formula, one built by analogy in space group P6_3/mmc, lies 10 meV per atom below the crystal.", "At its size, the gap in r²SCAN is typically 20 to 40% too narrow, by our tests, and can be under half the real one."]}, "run_times": {"this_property": ["r²SCAN relaxation in a fixed cell for the elastic constants, 2 runs (3 atoms, 800 k-points, 3 steps): 10 to 11 s each on 4 vCPUs (Intel Xeon).", "r²SCAN relaxation in a fixed cell for the elastic constants, 2 runs (3 atoms, 800 k-points, 5 steps): 4 to 10 s each on 16 vCPUs (AMD EPYC).", "Together these used 5.1 vCPU-minutes."]}}